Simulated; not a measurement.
{"formula": "Ba4Sr5", "space_group": "P6_3/mcm", "property": "a calculation that gave no result", "of": {"calculation": "a calculation of field gradients", "settings": {"element": "Ba", "spin_orbit": false}}, "method": {"name": "a calculation of field gradients, for the crystal as relaxed in r²SCAN", "program": "dft"}, "caution": "The crystal's structure or ground state is in some doubt; see the notes after the results.", "structure": {"cell": {"a": 12.265, "c": 8.404}, "sites": [["Ba", "2b", 0, 0, 0], ["Ba", "6g", 0.3391, 0, 0.25], ["Sr", "4d", "1/3", "2/3", 0], ["Sr", "6g", 0.666, 0, 0.25]], "relaxed_in": "r²SCAN", "starting_structure": "a calculated one from the Alexandria database"}, "ground_state": {"method": "r²SCAN", "program": "dft", "energy_above_hull_meV_per_atom": 21, "magnetic_order": "ferrimagnetic"}, "notes_on_the_results": {"notes": ["The electrons settled in another state when they were calculated again.", "The remaining notes are on the crystal's structure and ground state.", "DFT often gives a metal weak moments that the real one lacks, so this one's may not be real.", "In its magnetic order, a distortion strains the crystal by up to 0.5% and shifts atoms by up to 0.04 Å, which is averaged out in the structure that is given."]}, "run_times": {"this_calculation": ["r²SCAN single point with electric field gradients, with its SCF unconverged, 2 runs (36 atoms, 60 k-points, spin-polarised): 33 to 36 min each on 16 vCPUs (Intel Xeon).", "r²SCAN single point with electric field gradients, 2 runs (36 atoms, 60 k-points, spin-polarised): 54 to 61 min each on 32 vCPUs (Intel Xeon).", "Together these used 79 vCPU-hours."]}}